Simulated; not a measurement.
{"formula": "Mo2N", "space_group": "I4_1/amd", "property": "the elastic constants, and the bulk, shear and Young's moduli", "method": {"name": "small strains, starting from the crystal as relaxed in PBEsol", "program": "our DFT code", "run_in": "PBEsol", "as_run": ["Our DFT code strained the relaxed crystal, in PBEsol."], "in_general": "The cell is strained slightly along each independent direction, its atoms are relaxed, and the elastic constants are read from the stresses, in the ground state's own method and magnetic order. The moduli are Hill's means for a dense polycrystal at 0 K. They say how a perfect crystal gives at first, and nothing of when it yields or breaks. Our DFT code, VASP or ABINIT gives the forces and stresses, and our own scripts fit the constants to them. Outside our DFT code they also relax the atoms, and they correct VASP's stress for its cutoff."}, "notes": ["Our DFT code strained the relaxed crystal, in PBEsol."], "caution": "Some of these results are doubtful; see the notes after them.", "structure": {"origin_choice": 2, "cell": {"a": 4.213, "c": 7.956}, "sites": [["Mo", "8e", 0, 0.25, 0.1355], ["N", "4a", 0, 0.75, 0.125]], "relaxed_in": "PBEsol", "starting_structure": "a measured one from the Crystallography Open Database"}, "values": {"bulk_modulus_in_GPa": 322, "shear_modulus_in_GPa": 106, "Young's_modulus_in_GPa": 287}, "notes_on_the_results": {"notes": ["Elastic constants in GPa (atoms relaxed under strains of about 2%, x along a and y in the plane of a and b): C₁₁ = 604, C₁₂ = 147, C₁₃ = 248, C₃₃ = 416, C₄₄ = 59.3, C₆₆ = 158.", "A polycrystal, by Hill's mean: bulk modulus 322 GPa, shear modulus 106 GPa, Young's modulus 287 GPa, Poisson's ratio 0.35.", "The constants are rough, as the different strains' results disagree by up to 49 GPa.", "A strain moves atoms by up to 0.07 Å, so a constant may depend on the strain's size."], "on_the_method": {"caveats": ["The constants are rough, as the different strains' results disagree by up to 49 GPa."]}}, "run_times": {"this_calculation": ["Our DFT code, PBEsol relaxation in a fixed cell for the elastic constants, 5 runs (6 atoms, 16×16×16 k-mesh): from 3 s (2 steps) to 53 s (9 steps) on 16 vCPUs (AMD EPYC), summing to 1.9 min.", "Our DFT code, PBEsol single point for the elastic constants (6 atoms, 16×16×16 k-mesh): 5 s on 4 vCPUs (AMD EPYC).", "Together these used 30 vCPU-minutes."]}}